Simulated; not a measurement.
{"formula": "La5Co2Ag2", "space_group": "Cmce", "property": "Bader charges", "method": {"name": "r²SCAN, with Bader's analysis of the density", "program": "our DFT code", "known_error": "In our tests on over 100 crystals, our DFT code's and VASP's mean charges of an element differed by 0.01 e in the median, and by about 0.3 e at most, in perchlorates, where our DFT code's match a calculation with all the electrons."}, "notes": ["Sites are numbered by element in the order of the structure's list, and are given only where an element's atoms differ by 0.05 e or more.", "A Bader charge is not an oxidation state: in a salt it's usually smaller, and in an alloy it also counts how the atoms share the space.", "Our own script averages the atoms' charges, and gives any maximum of the density on a bond between two like atoms of a non-metal or metalloid to those atoms.", "Electrons between the atoms, as in an electride, count as an atom's unless the density has a maximum there.", "The remaining notes are on the crystal's structure and ground state.", "r²SCAN puts the magnetic metals Cr, Fe and Co too low in energy beside many of their compounds, so one that has been made can seem unstable, most of all where that element is among its competing phases.", "r²SCAN can give a metal moments that are too large, or that the real one lacks, and can choose the wrong order."], "values": {"mean_charges_e": {"La": 1.04, "Co": -1.42, "Ag": -1.18}, "charges_of_unlike_sites_e": {"La1": 0.76, "La2": 1.11}, "mean_basin_volumes_Å3": {"La": 25.2, "Co": 22.8, "Ag": 33.7}}, "structure": {"cell": {"a": 16.334, "b": 7.628, "c": 7.678}, "sites": [["La", "4a", 0, 0, 0], ["La", "16g", 0.1207, 0.169, 0.3305], ["Co", "8f", 0, 0.1371, 0.6327], ["Ag", "8d", 0.2161, 0, 0]], "relaxed_in": "r²SCAN", "starting_structure": "a calculated one from the Alexandria database"}, "ground_state": {"method": "r²SCAN", "program": "our DFT code", "energy_above_hull_meV_per_atom": 115, "magnetic_order": "antiferromagnetic"}, "run_times": {"this_property": ["Our DFT code, r²SCAN single point with Bader charges, 2 runs (18 atoms, 200 k-points, spin-polarised): 2.8 to 5.7 min each on 16 vCPUs (Intel Xeon)."]}}